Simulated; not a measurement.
{"formula": "YP5O14", "space_group": "C2/c", "property": "band gap", "method": {"name": "HSE06, without phonons or spin–orbit coupling, but for the values that name the coupling", "program": "dft"}, "notes": ["Coordinates of k are in the reciprocal axes of the conventional cell."], "values": {"band_gap_eV": 7.5, "gap_type": "indirect", "valence_top_at": "zone-boundary point k = (1, 0, 0)", "conduction_bottom_at": "Γ", "least_direct_gap_eV": 7.56, "least_direct_gap_at": "Γ", "band_gap_with_spin_orbit_eV": 7.5}, "structure": {"cell": {"a": 12.919, "b": 12.791, "c": 12.467, "beta": 91.43}, "sites": [["Y", "4e", 0, 0.0201, 0.25], ["Y", "4e", 0, 0.4684, 0.25], ["P", "8f", 0.0239, 0.3486, 0.5336], ["P", "8f", 0.146, 0.034, 0.9996], ["P", "8f", 0.1488, 0.1683, 0.6029], ["P", "8f", 0.1779, 0.2483, 0.2605], ["P", "8f", 0.1823, 0.3632, 0.8906], ["O", "8f", 0.0239, 0.3983, 0.4273], ["O", "8f", 0.0602, 0.4028, 0.6327], ["O", "8f", 0.0769, 0.0655, 0.087], ["O", "8f", 0.0855, 0.2393, 0.5223], ["O", "8f", 0.0899, 0.1287, 0.693], ["O", "8f", 0.0918, 0.3019, 0.9437], ["O", "8f", 0.113, 0.038, 0.8863], ["O", "8f", 0.1161, 0.1549, 0.2844], ["O", "8f", 0.1291, 0.3491, 0.2322], ["O", "8f", 0.1527, 0.4516, 0.8219], ["O", "8f", 0.1935, 0.0822, 0.5273], ["O", "8f", 0.2419, 0.2731, 0.8348], ["O", "8f", 0.2441, 0.2375, 0.636], ["O", "8f", 0.2496, 0.3966, 0.9916]], "relaxed_in": "r²SCAN", "starting_structure": "a calculated one from the Materials Project"}, "ground_state": {"method": "r²SCAN", "program": "dft", "energy_above_hull_meV_per_atom": 0, "band_gap_eV": 6.3, "magnetic_order": "none"}, "notes_on_the_results": {"notes": ["Spin–orbit coupling doesn't change the gap in r²SCAN on this structure, and so is taken not to change HSE06's."], "on_the_method": {"known_error": "In our tests on 19 crystals other than halides to which it gave over 6 eV, HSE06 missed the measured gap, mostly an edge of absorption, by 0.65 eV on average, and was usually too narrow."}}, "run_times": {"this_property": ["HSE06 single point with band energies (80 atoms, 9 k-points, bands at 5 k-points): 54 s on 32 vCPUs (AMD EPYC).", "r²SCAN+SOC single point with band energies (80 atoms, 12 k-points, with a search for the band edges over many further k-points): 74 s on 16 vCPUs (AMD EPYC).", "Together these used 49 vCPU-minutes.", "Of these, the runs added for a study of the band edges with spin–orbit coupling (methods run: r²SCAN+SOC) used 20 vCPU-minutes.", "A calculation may also rest on runs that weren't added for it."]}}